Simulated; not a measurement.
{"formula": "VAlGe", "space_group": "P4/nmm", "property": "relaxed structure and formation energy", "method": {"name": "r²SCAN", "program": "dft", "known_error": "On alloys and other crystals with few anions or none in our tests, it missed measured formation enthalpies by 0.05 eV per atom and volumes by 1.5% on average. Its competing phases and elements may have used any of our builds. Put on one zero, their energies agreed within 0.13 meV per atom in nine of ten, but about one magnetic run in fifty ended in another state."}, "notes": ["A learned potential took the relaxation's first steps, and DFT finished it. No distortion of lower symmetry was looked for, except any that an order of spins or orbitals brings, so the crystal may be unstable against one.", "The hull is built from a list of measured and predicted phases of these elements, in the same method. Most of those were relaxed by a learned potential and then loosely by DFT, which in a few left the potential's cell as it was.", "In our tests the cohesive energies of 22 transition metals missed by 0.4 eV per atom on average, and a compound carries its elements' errors in proportion.", "The states at the Fermi level are averaged over about 0.1 eV.", "The formation energy is relative to bcc V, fcc Al and diamond Ge.", "Our list of phases has no other structure of this formula, so none was compared."], "structure": {"origin_choice": 2, "cell": {"a": 3.855, "c": 6.202}, "sites": [["V", "2a", 0.75, 0.25, 0], ["Al", "2c", 0.25, 0.25, 0.309], ["Ge", "2c", 0.25, 0.25, 0.7153]], "relaxed_in": "r²SCAN", "before_relaxation": {"source": "a guess, made by putting other elements into another crystal's structure, and relaxing or resizing it with learned potentials", "space_group": "P4/nmm", "origin_choice": 2, "cell": {"a": 3.851, "c": 6.196}, "sites": [["V", "2a", 0.75, 0.25, 0], ["Al", "2c", 0.25, 0.25, 0.3115], ["Ge", "2c", 0.25, 0.25, 0.7146]]}}, "values": {"formation_energy_eV_per_atom": -0.277, "energy_above_hull_meV_per_atom": 22, "cohesive_energy_eV_per_atom": 4.32, "band_gap_eV": 0.0, "states_at_fermi_level_per_eV_per_atom": 0.52, "unenhanced_sommerfeld_coefficient_mJ_per_K2_per_mol_of_atoms": 1.23, "density_g_per_cm3": 5.43, "volume_Å3_per_atom": 15.36, "magnetic_order": "none", "dimensions_of_bonding": 3, "is_polar": false, "nearest_neighbours_Å": {"Al–Ge": 2.52, "V–Ge": 2.61}, "neighbours": {"V": "4 Ge at 2.61 Å, 4 Al at 2.72 Å and 4 V at 2.73 Å [cuboctahedron]", "Al": "5 Ge (1 at 2.52 and 4 at 2.73 Å) and 4 V at 2.72 Å", "Ge": "5 Al (1 at 2.52 and 4 at 2.73 Å) and 4 V at 2.61 Å"}, "shortest_distances_of_other_pairs_Å": {"Al–Al": 3.61, "Ge–Ge": 3.82}, "lowest_mixture_of_other_formulas": [{"formula": "VAl3", "space_group": "I4/mmm", "share_of_atoms": 0.444, "formation_energy_eV_per_atom": -0.336, "structure_is_from": "the Materials Project"}, {"formula": "V5Ge3", "space_group": "I4/mcm", "share_of_atoms": 0.356, "formation_energy_eV_per_atom": -0.422, "structure_is_from": "the Materials Project"}, {"formula": "Ge", "share_of_atoms": 0.2}], "energy_above_that_mixture_meV_per_atom": 22}, "notes_on_the_results": {"notes": ["The relaxed crystal is itself among the listed phases, one built by analogy with a form of MnAlGe.", "No lower state came from starting with parallel or opposed spins. The first, coarse run had moments, which died in the relaxation."]}, "run_times": {"relaxation_and_ground_state": ["The learned potential PET-OMat, first guess at the structure, which DFT may not use (6 atoms): 11 s on 4 vCPUs (AMD EPYC).", "r²SCAN single point, 13 runs: from 3 s (6 atoms, 500 k-points, light settings) to 14 s (12 atoms, 196 k-points, spin-polarised, light settings) on 4 vCPUs (AMD EPYC), summing to 93 s.", "r²SCAN single point (12 atoms, 250 k-points, spin-polarised, light settings): 9 s on 16 vCPUs (AMD EPYC).", "r²SCAN relaxation, 2 runs (6 atoms, 384 k-points, spin-polarised, 5 steps): 6 to 9 s each on 16 vCPUs (AMD EPYC).", "r²SCAN single point with band energies (6 atoms, 490 k-points, bands at 233 k-points): 11 s on 4 vCPUs (AMD EPYC).", "Together these used 14 vCPU-minutes."]}}